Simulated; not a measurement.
{"formula": "Cs2TeBr6", "space_group": "Fm-3m", "property": "an insulator's band gap by Slater's half-occupation idea, a semilocal stand-in for GW", "method": {"name": "the DFT-1/2 method, starting from the crystal as relaxed in r²SCAN+rVV10", "program": "VASP 6.6.1; Quantum ESPRESSO 7.5 for the free atoms' tabulated potentials", "run_in": "PBEsol-1/2", "in_general": "Ferreira, Marques and Teles's method (2008) adds to PBEsol the change in an atom's potential on losing half an electron, cut off to give the widest gap. It is self-consistent, without spin–orbit coupling. Against Tran and Blaha's measured gaps (2017), ours average 0.3 eV too wide for 32 semiconductors (at worst 1.0), and too narrow for five wide-gap oxides (0.5), seven wide-gap halides (1.0), and copper(I) oxide and halides (0.9). Quantum ESPRESSO's atomic code gives that change in the potential, and VASP the levels. Our own scripts trim the change, add it to the PAW data, choose the shells and radii, and find the band edges.", "caveats": ["Its base functional and its rule for d shells were kept here partly because the alternatives overshot measured gaps further, and this crystal may have been among those compared."]}, "notes": ["In plain PBEsol, the valence top's projection on the atoms' orbitals is 84% Br p and 16% Te s. Half an electron was taken from Br 4p."], "caution": "Some of these results are doubtful; see the notes after them.", "structure": {"cell": {"a": 10.866}, "sites": [["Cs", "8c", 0.25, 0.25, 0.25], ["Te", "4a", 0, 0, 0], ["Br", "24e", 0.2499, 0, 0]], "relaxed_in": "r²SCAN+rVV10", "starting_structure": "a measured one from the Crystallography Open Database"}, "values": {"band_gap_in_PBEsol-1/2_in_eV": 2.84, "excess_of_the_least_direct_gap_over_the_band_gap_in_PBEsol-1/2_in_eV": 0.2}, "notes_on_the_results": {"notes": ["Band gap in PBEsol-1/2, by VASP, on the structure that r²SCAN+rVV10 gave: 2.84 eV, indirect, from W to L. The least direct gap is 3.03 eV, at L.", "The radius was scanned on a coarser k-mesh, where plain PBEsol gives a gap of 1.87 eV. With Br 4p's potential cut off at 1.58, 1.85 and 2.16 Å, the gap is 2.72, 2.83 and 2.69 eV, so 1.83 Å was taken, at the peak of a curve through those.", "With the correction, Te 5s holds 17% of the top on that mesh, short of the quarter from which a shell is corrected. Correcting it too would give 2.96 eV there, in place of 2.83. That threshold is only a convention, and a like crystal may fall on its other side.", "With the correction, the projection is 83% Br p and 17% Te s at the valence top, and 57% Te p and 33% Br p at the conduction bottom.", "Band gap in r²SCAN+rVV10 itself, by our DFT code in the ground state: 2.10 eV, indirect, from W to L."]}, "run_times": {"this_calculation": ["VASP, PBEsol-1/2 ground state and band-edge search, with the coarser runs that choose the correction (9 atoms, 3×3×3 k-mesh): 4.6 min on 16 vCPUs (AMD EPYC)."]}}